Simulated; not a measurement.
{"formula": "EuGdH4", "space_group": "P4/mmm", "property": "orbital make-up of the electronic states", "method": {"name": "r²SCAN, with Löwdin's projections of the states", "program": "our DFT code", "known_error": "In our tests on 61 crystals, our DFT code and VASP agreed within 0.05 eV on a centre and 1 point on a share nine times in ten, but another choice of orbitals often changes a share by 10 to 60% of itself, and typically moves a centre by 0.1 eV, or by 0.3 for an early metal's d and 0.7 for a metal's p."}, "notes": ["Our DFT code projects the states on free atoms' orbitals, made orthogonal by Löwdin's method, and our own script averages over energy, so counts and shares are approximate.", "A shell's centre is the mean energy of the middle 80% of its filled states, over all its element's atoms, and its marks are the means around their 10% and 90% points. Its count includes its share of the bonds, so a formally empty shell has one too.", "r²SCAN puts Gd's filled 4f states about 3 eV too high, and its empty ones too low.", "Energies are from the Fermi level, and states are counted down to −12 eV, or −17 for Eu 5d and Gd 5d. A shell may have gaps between its marks, so its centre is a mean and needn't be a level. Weight in a distant band can pull a mark far out, and the centre too.", "Densities of states are of both spins, and are converged to about 5%, except beside narrow peaks and in dips. Those at the Fermi level are averaged over about 0.1 eV, so beside a steep edge they take in its tail.", "The rest of the states lies in shells that aren't named, such as most elements' outer s, or in no orbital, as between the atoms. Most metals' empty p shells aren't projected on, so their neighbours' counts and shares take in part of that weight.", "The d shells of Eu and Gd are wide enough to take in part of the neighbours' states, so their weight in the filled states and at the Fermi level can be too high.", "These states are calculated without spin–orbit coupling, which would split Eu 4f and Gd 4f.", "The remaining notes are on the crystal's structure and ground state.", "r²SCAN puts Eu's filled 4f levels too high, which narrows the gap of a compound of divalent Eu or closes it, and its volume can be 5% too small.", "r²SCAN can choose the wrong magnetic order in a metal."], "values": {"filled_shells": {"Eu 5d": {"electrons_per_atom": 1.6, "centre_eV": -3.46, "lower_mark_eV": -5.5, "upper_mark_eV": -0.5}, "Eu 4f": {"electrons_per_atom": 6.8, "centre_eV": -0.37, "lower_mark_eV": -0.5, "upper_mark_eV": -0.2}, "Gd 5d": {"electrons_per_atom": 1.9, "centre_eV": -3.29, "lower_mark_eV": -5.3, "upper_mark_eV": -0.4}, "Gd 4f": {"electrons_per_atom": 7.0, "centre_eV": -5.74, "lower_mark_eV": -5.8, "upper_mark_eV": -5.6}, "H 1s": {"electrons_per_atom": 1.1, "centre_eV": -4.45, "lower_mark_eV": -5.9, "upper_mark_eV": -3.4}}, "states_at_the_fermi_level_per_eV_per_atom": 0.36, "mean_states_per_eV_per_atom_in_ranges_from_the_fermi_level": {"−1.5 to 0 eV": 0.88, "−0.3 to 0 eV": 1.39, "0 to 0.3 eV": 0.29, "0 to 1.5 eV": 0.82}, "shares_at_the_fermi_level_percent": {"Eu 4f": 46, "Gd 5d": 29, "Eu 5d": 20, "H 1s": 2, "Gd 4f": 1, "the rest": 3}, "states_at_the_fermi_level_per_eV_per_atom_of_its_element": {"Eu 5d": 0.43, "Eu 4f": 1.0, "Gd 5d": 0.62, "Gd 4f": 0.015, "H 1s": 0.011}}, "structure": {"cell": {"a": 3.827, "c": 5.48}, "sites": [["Eu", "1a", 0, 0, 0], ["Gd", "1d", 0.5, 0.5, 0.5], ["H", "4i", 0, 0.5, 0.2672]], "relaxed_in": "r²SCAN", "starting_structure": "a calculated one, made by putting other elements into a structure from the Materials Project or the Crystallography Open Database and relaxing it with the learned potential PET-OMat"}, "ground_state": {"method": "r²SCAN", "program": "our DFT code", "energy_above_hull_meV_per_atom": 18, "magnetic_order": "ferromagnetic"}, "notes_on_the_results": {"notes": ["Within 1.5 eV of the Fermi level the density of states, per eV and atom and averaged over about 0.1 eV, is highest (4.30) at +1.45 eV. Within 1.5 eV of the Fermi level it is lowest (0.060) at the lower end of that range."]}, "run_times": {"this_property": ["Our DFT code, r²SCAN single point with density of states (6 atoms, 567 k-points, 3,468-point k-mesh for the density of states, spin-polarised): 37 s on 16 vCPUs (Intel Xeon)."]}}